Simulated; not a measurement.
{"formula": "BaGa2Se4", "space_group": "Cccm", "property": "point defect", "of": {"defect": "interstitial Ga"}, "method": {"name": "DD-RSH-CAM supercell at one k-point, with the atoms held where r²SCAN+rVV10 left them after a search in PBEsol, and corrected for its size", "program": "VASP 6.6.1, with our DFT code for the band gap and the permittivities, and pydefect 0.10.1 for the correction"}, "notes": ["Charges from +3 to +1 were calculated, in a supercell of 56 atoms whose images lie 12.5 Å apart. There, at one mean-value k-point, away from Γ, VASP relaxed six defect structures with PBEsol, and then, with r²SCAN+rVV10, the best at each charge that the defect held. A relaxation stops, often at its first step in the second functional, once it is predicted to gain under 4 meV more in the first or 8 meV in the second, and that gain is counted. One that runs out of steps may have up to 50 meV left. The size correction (after Kumagai and Oba) uses a static permittivity of 8.0 to 10.9 by axis.", "Only its likeliest places were calculated, so a lower one may have been missed. Only the nearest neighbours are listed, so longer bonds may be left out.", "A shallow level's depth isn't the hybrid's own, since the model takes its mass and permittivity from the study in r²SCAN.", "The remaining notes are on the crystal's structure and ground state.", "The gap in r²SCAN+rVV10 is typically 20 to 30% too narrow, by our tests."], "caution": "Some of these results are doubtful; see the notes after them.", "structure": {"cell": {"a": 6.269, "b": 11.285, "c": 11.334}, "sites": [["Ba", "4a", 0, 0, 0.25], ["Ga", "8l", 0.0007, 0.2573, 0], ["Se", "8k", 0.25, 0.25, 0.163], ["Se", "8l", 0.2405, 0.9131, 0]], "relaxed_in": "r²SCAN+rVV10", "starting_structure": "a calculated one from the Materials Project"}, "values": {"host_band_gap_eV": 3.44, "stable_charges": [3, 1, 0], "further_charges_may_be_stable": true, "transition_levels": [{"charges": "+3/+1", "above_valence_band_eV": 0.37, "below_conduction_band_eV": 3.08}, {"charges": "+1/0", "above_valence_band_eV": 3.38, "below_conduction_band_eV": 0.06, "kind": "shallow donor"}]}, "ground_state": {"method": "r²SCAN+rVV10", "program": "our DFT code", "energy_above_hull_meV_per_atom": 0, "magnetic_order": "none"}, "notes_on_the_results": {"notes": ["VASP then ran DD-RSH-CAM on three of the defect's structures and on the perfect cell, with the atoms held. Those are the states that were stable in r²SCAN or might become so, and the hybrid hasn't tested any other charge. The valence-band top is the perfect cell's highest level, moved by r²SCAN's step from its k-point to the true top, and the gap of 3.4 eV is DD-RSH-CAM's by our DFT code. DD-RSH-CAM's share of exact exchange falls from 100% at short range to 18% at long range, which is the inverse of the crystal's electronic permittivity, and is half way between at 0.4 Å.", "As the Fermi level rises through the gap, the defect's charge goes from +3 to +1, then 0. (+3/+1) lies 0.37 eV above the valence-band top and 3.08 eV below the conduction-band bottom. It takes more than one electron at once, but there the charge +2 lies 0.04 eV higher, so near that a negative U isn't shown. (+1/0) is shallow: no supercell had that charge, and a hydrogen-like model with a calculated band mass of 0.37 free-electron masses binds it by roughly 0.062 eV. No negative state was found to be stable in the gap.", "Counting from the valence-band top, the study from r²SCAN+rVV10's energies, in HSE06's gap of 2.8 eV, has (+1/0) shallow, about 0.062 eV from the conduction-band bottom by a hydrogen-like model.", "At a charge of +3, it has 4 Se at 2.41 to 2.59 Å, and 2 Se atoms have moved 0.7 Å towards it. At a charge of +1, it has 6 Se at 2.93 to 3.53 Å and 2 Ba at 3.49 Å.", "No run was made at a charge of 0, so a deeper state there isn't ruled out. No run was made at a negative charge, since the search stops where PBEsol shows no level of the defect's own for more electrons, so such a state isn't ruled out. No search was made for a distortion that traps its electron on the host's atoms, and one so light is taken to stay free."], "on_the_method": {"known_error": "This sort of defect wasn't checked systematically, but donors' levels deeper than 0.1 eV were 0.4 eV from measured ones on average, and anion vacancies' 0.2 eV."}}, "run_times": {"this_property": ["Our DFT code, r²SCAN DFPT permittivity and Born charges with their ground state (14 atoms, 48 k-points, further k-points of its own for the field's response): 32 s on 16 vCPUs (AMD EPYC).", "Our DFT code, RPA@r²SCAN dielectric matrix at one q-point with its ground state (14 atoms, 3 k-points, 1,672 empty bands, 150 eV screening cutoff): 2.0 min on 16 vCPUs (Intel Xeon).", "Our DFT code, DD-RSH-CAM single point (14 atoms, 24 k-points): 2.4 min on 16 vCPUs (Intel Xeon).", "Our DFT code, DD-RSH-CAM's screened stand-in single point with band energies (14 atoms, 24 k-points, bands at 2 k-points): 3.6 min on 16 vCPUs (Intel Xeon).", "Our DFT code, r²SCAN single point, 2 runs (14 atoms): 8 s (24 k-points) and 24 s (108 k-points) on 4 vCPUs.", "Our DFT code, r²SCAN single point with band energies, 3 runs (14 atoms, 24 k-points): from 9 s (bands at 6 k-points) to 20 s (bands at 50 k-points) on 4 vCPUs, summing to 45 s.", "Our DFT code, HSE06 single point with band energies (14 atoms, 24 k-points, bands at 2 k-points): 2.6 min on 16 vCPUs (Intel Xeon).", "Our DFT code, r²SCAN single point with band energies (14 atoms, 75 k-points, bands at 4 k-points): 24 s on 4 vCPUs (Intel Xeon).", "Our DFT code, r²SCAN DFPT Γ-point phonons, permittivity and Born charges with their ground state (14 atoms, 48 k-points, further k-points of its own for the field's response): 2.1 min on 16 vCPUs (Intel Xeon).", "pydefect, finite-size charge corrections, 12 runs: 2 to 3 s each on 4 vCPUs, summing to 26 s.", "Its runs, timed or not, include those on the perfect crystal, and the semilocal search for the defect's structures."]}}